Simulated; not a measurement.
{"formula": "In2GaF5", "space_group": "C2/c", "property": "point defect", "of": {"defect": "Sn on Ga's site"}, "method": {"name": "r²SCAN+rVV10 supercell at one k-point, searched from several starting structures in PBEsol, corrected for its size, and set against HSE06's band edges", "program": "VASP 6.6.1, with our DFT code for the band edges and the permittivity, and pydefect 0.10.1 for the correction", "known_error": "Twenty donors' levels were 0.15 eV from measured ones on average, but the seven deeper than 0.1 eV were 0.4 off and the worst 1.4, and localised holes were up to 0.8 eV too deep; formation energies were 0.5 eV off for Schottky and Frenkel pairs, nearly all in halides, and a like calculation of neutral oxygen vacancies was 0.8 eV off."}, "notes": ["Charges from +1 to −1 were calculated, in a supercell of 80 atoms whose images lie 10.8 Å apart. There, at one mean-value k-point, away from Γ, VASP relaxed 13 defect structures with PBEsol, and then, with r²SCAN+rVV10, the best at each charge that the defect held. A relaxation stops, often at its first step in the second functional, once it is predicted to gain under 4 meV more in the first or 8 meV in the second, and that gain is counted. One that runs out of steps may have up to 50 meV left. The size correction (after Kumagai and Oba) uses a static permittivity of 12 to 40 by axis.", "The remaining notes are on the crystal's structure and ground state.", "The gap of a halide in r²SCAN+rVV10 is typically 25 to 35% too narrow, by our tests."], "caution": "Some of these results are doubtful; see the notes after them.", "values": {"host_band_gap_eV": 2.91, "stable_charges": [1, 0, -1], "transition_levels": [{"charges": "+1/0", "above_valence_band_eV": 1.28, "below_conduction_band_eV": 1.63}, {"charges": "0/-1", "above_valence_band_eV": 1.32, "below_conduction_band_eV": 1.59, "kind": "hole localised at the defect"}], "formation_energy_with_fermi_level_at_valence_band_top_eV": {"+1": -0.24, "0": 1.04, "-1": 2.37}, "formation_energy_with_fermi_level_in_mid_gap_eV": 0.91, "growth_for_these_energies": {"favours_the_defect": "most", "chemical_potentials_from_elements_at_0_K_eV": {"Sn": 0.0, "Ga": -0.39}, "in_equilibrium_with": ["the phases into which the crystal would decompose, in its place", "elemental In", "elemental Sn", "solid GaF₃ from the Materials Project", "solid InGaF₆ from Alexandria"]}, "unpaired_electrons": {"+1": 0, "0": 1, "-1": 0}, "capture_of_a_carrier": {"charge_before": 0, "captures": "electron", "zero_phonon_line_eV": 1.59, "relaxation_energy_eV": 1.05, "mean_phonon_energy_meV": 34, "huang_rhys_factor": 31.2, "classical_barrier_to_nonradiative_capture_eV": 0.07, "emission_peak_if_radiative_eV": null, "emission_width_at_300_K_eV": null}}, "structure": {"cell": {"a": 17.785, "b": 4.967, "c": 7.229, "beta": 123.61}, "sites": [["In", "8f", 0.1591, 0.5361, 0.5122], ["Ga", "4a", 0, 0, 0], ["F", "4e", 0, 0.8447, 0.25], ["F", "8f", 0.062, 0.3107, 0.1622], ["F", "8f", 0.111, 0.1574, 0.6039]], "relaxed_in": "r²SCAN+rVV10", "starting_structure": "a calculated one from the Alexandria database"}, "ground_state": {"method": "r²SCAN+rVV10", "program": "our DFT code", "energy_above_hull_meV_per_atom": 35, "magnetic_order": "none"}, "notes_on_the_results": {"notes": ["Aligned by the mean electrostatic potential, HSE06's valence-band top lies 0.22 eV below r²SCAN+rVV10's, and its conduction-band bottom 0.29 eV above r²SCAN+rVV10's, whose gap is 2.39 eV with the supercell's settings. Unless it is said below, a deep level stays put while those edges move, so its depth changes by that edge's shift.", "At the level (0/−1) the hole is localised on a single In (one with 2 F neighbours). Its energy is taken from the orbital that it empties, in the distorted cell with that orbital filled, since r²SCAN would spread it out, and moves with the valence-band top from r²SCAN to HSE06.", "At a charge of +1, it has 3 F at 2.06 to 2.14 Å, where Ga had 6 F at 1.85 to 1.96 Å (of which 3 F are now 3.29 to 5.10 Å away), and lies 1.8 Å off the site, and 2 F atoms have moved 2.3 to 2.8 Å away from the defect's site. At a charge of −1, it has 5 F at 2.06 to 2.37 Å, where Ga had 6 F at 1.85 to 1.96 Å (of which 1 F is now 3.55 Å away), and lies 0.6 Å off the site, and one F atom has moved 2.3 Å away from the defect's site. At a charge of 0 the defect has the localised hole. 57% of its orbital is on one In, with 7% on one F nearby. The In's 2 bonds to F, of 2.34 to 2.44 Å, shorten by between 0.18 and 0.21 Å. The In moves 0.40 Å relative to those neighbours.", "These energies put the crystal 35 meV per atom above its competing phases of other formulas, so it is taken as level with them, which narrows the chemical potentials' range or fixes them.", "At a charge of 0 the defect can capture an electron from the conduction-band bottom, which frees 1.59 eV. The atoms then move, by 6.6 amu^½ Å in mass-weighted distance, and give 1.05 eV to phonons, so the emission peaks at 0.53 eV. Of that relaxation, 0.33 eV is the correction for the cell's size, mostly for the ions' polarisation beyond it. The motion and its forces are only those within the cell. By the forces that set off that motion, the phonons' mean energy is 34 meV, and so the Huang–Rhys factor is 31. That makes the band 0.45 eV wide at half its height in the cold, and 0.59 eV at 300 K. The two states' parabolas cross 0.07 eV up, which is the classical barrier to capture without light. Any error in HSE06's gap passes into these energies. Stiff modes rule the phonons' mean energy, so the Huang–Rhys factor is a lower bound. By these energies so much of what the capture frees goes to phonons that it would hardly give light, so its peak and width are only for information. The electron is taken from its band's edge, though by this method it first traps itself in this crystal, by 0.45 eV, which would lower the zero-phonon line by as much. In our tests in GaN, this method's emission peaks were 0.15 to 0.9 eV too low.", "By this method a hole also traps itself in the perfect crystal, by 0.69 eV, so no more than the rest of its depth binds it to the defect.", "F₂ is taken as no richer than at 1000 K and 1 bar, and all else is at 0 K. With the Fermi level less than 0.24 eV above the valence-band top, or less than 0.54 eV below the conduction-band bottom, its energy is below zero, so it would form until it had pushed the Fermi level back.", "The charge 0 is stable by only 0.02 eV, which is within this method's error, so it may not be stable at all. Only the nearest neighbours are listed, so longer bonds may be left out. HSE06 often makes so wide a gap too narrow, by a few tenths of an eV or, in the widest, by over 2 eV, so levels may lie further from one edge or both than is given, and one just inside the true gap may be missed. The edges' error also passes into the formation energies of charged states, and of those with a shallow or localised carrier.", "The remaining notes are on the crystal's structure and ground state.", "The crystal's relaxation moved far from the starting structure."]}, "run_times": {"this_property": ["Our DFT code, r²SCAN single point (16 atoms, 50 k-points): 10 s on 4 vCPUs (AMD EPYC).", "Our DFT code, r²SCAN single point (16 atoms, 160 k-points): 9 s on 16 vCPUs (AMD EPYC).", "Our DFT code, r²SCAN single point with band energies (16 atoms, 50 k-points, bands at 102 k-points): 12 s on 16 vCPUs (AMD EPYC).", "Our DFT code, r²SCAN single point with band energies, 2 runs (16 atoms, 50 k-points): 13 s (bands at 17 k-points) and 16 s (bands at 31 k-points) on 4 vCPUs (AMD EPYC).", "Our DFT code, HSE06 single point with band energies (16 atoms, 50 k-points, bands at 4 k-points): 2.8 min on 16 vCPUs (AMD EPYC).", "Our DFT code, r²SCAN single point with band energies (16 atoms, 72 k-points, bands at 4 k-points): 13 s on 4 vCPUs (AMD EPYC).", "Our DFT code, r²SCAN DFPT Γ-point phonons, permittivity and Born charges with their ground state (16 atoms, 72 k-points, further k-points of its own for the field's response): 65 s on 16 vCPUs (AMD EPYC).", "pydefect, finite-size charge corrections, 18 runs: 2 to 4 s each on 4 vCPUs (AMD EPYC), summing to 48 s.", "Its runs, timed or not, include those on the perfect crystal, and any on an element, but not those behind its hull of competing phases."]}}